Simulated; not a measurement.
{"formula": "Ba2TiO4", "space_group": "P2_1/c", "property": "relaxed structure and ground state", "method": {"name": "PBEsol", "program": "VASP 6.6.1", "in_general": "The crystal is relaxed with density functional theory in VASP, a plane-wave PAW code, using PBEsol, a GGA functional, with spin. DFT starts from a learned potential's guess (PET-MAD or PET-OMat) where that lies near the starting structure, and from the starting structure too where the guess goes far. A few collinear magnetic orders are tried wherever a moment survives, and the relaxation keeps the starting symmetry unless such an order lowers it. All this is at 0 K, for perfectly ordered crystals, without zero-point energy, spin–orbit coupling, a Hubbard U or long-range dispersion forces. VASP gives the energies, forces and stresses, and our own optimiser moves the atoms and the cell, with the stress corrected for the finite cutoff."}, "values": {"volume_Å3_per_atom": 17.33, "density_g_per_cm3": 5.29, "formation_energy_eV_per_atom": -3.099, "band_gap_eV": 4.24, "least_direct_gap_eV": 4.37, "magnetic_order": "none"}, "structure": {"cell": {"a": 6.105, "b": 7.616, "c": 11.741, "beta": 117.28}, "sites": [["Ba", "4e", 0.0232, -0.0013, 0.3007], ["Ba", "4e", 0.3048, 0.159, 0.0733], ["Ti", "4e", 0.3441, 0.7198, 0.083], ["O", "4e", 0.1402, 0.6741, 0.6369], ["O", "4e", 0.2627, 0.681, 0.4273], ["O", "4e", 0.2755, 0.0102, 0.5643], ["O", "4e", 0.3311, 0.2422, 0.8096]], "relaxed_in": "PBEsol", "starting_structure": "a measured one from the Crystallography Open Database", "before_relaxation": {"space_group": "P2_1/c", "cell": {"a": 6.096, "b": 7.681, "c": 11.902, "beta": 117.77}, "sites": [["Ba", "4e", 0.0285, 0.0002, 0.3006], ["Ba", "4e", 0.31, 0.1588, 0.0754], ["Ti", "4e", 0.3413, 0.7202, 0.0824], ["O", "4e", 0.1445, 0.6757, 0.6396], ["O", "4e", 0.2505, 0.6801, 0.4267], ["O", "4e", 0.2872, 0.0066, 0.569], ["O", "4e", 0.3333, 0.2366, 0.8143]]}}, "measured": ["Measured at an unlisted temperature: a = 6.096 Å, b = 7.681 Å, c = 11.902 Å and β = 117.77° (Wu and Brown, Acta Crystallographica B 29, 2009, 1973; COD 2107242). The relaxed volume is 1.6% smaller. In the measured cell, the relaxed fractional coordinates put every atom within 0.08 Å of its measured place."], "notes_on_the_results": {"notes": ["Relaxed Ba₂TiO₄: space group P2_1/c, 28 atoms in the primitive cell, 17.33 Å³ per atom, 5.29 g/cm³", "Neighbours: Ba1 has 8 O at 2.67 to 2.91 Å. Ba2 has 7 O at 2.52 to 3.24 Å [1 more O at 3.46 Å]. Ti has 4 O (1 at 1.79 and 3 at 1.82 Å) [TiO₄ tetrahedron, angles 104 to 113°]. O1 and O2 have 1 Ti at 1.82 Å and 4 Ba at 2.65 to 3.05 Å. O3 has 1 Ti at 1.79 Å and 3 Ba (1 at 2.52, 1 at 2.76 and 1 at 2.91 Å). O4 has 1 Ti at 1.82 Å and 4 Ba (3 at 2.67 to 2.81 and 1 at 3.24 Å). The shortest Ba–Ti distance is 3.35 Å and Ba–Ba 3.87 Å.", "Formation energy: −3.099 eV per atom, from bcc Ba (space group Im-3m), ω-Ti (space group P6/mmm; PBEsol puts this form 14 meV per atom lower than hcp Ti) and O₂ molecules.", "Magnetism: no moments survive from a start with parallel spins.", "Band gap (PBEsol): 4.24 eV, indirect, from the zone-boundary point k = (0.5, 0, 0) to Γ. The least direct gap is 4.37 eV, at Γ. Here k is in the reciprocal axes of the conventional cell."]}, "run_times": {"this_calculation": ["VASP, PBEsol single point, 2 runs (28 atoms): 1.8 min (12 k-points, spin-polarised, light settings) and 5.2 min (40 k-points) on 32 vCPUs (AMD EPYC).", "The learned potential PET-OMat, finite-difference Hessian to precondition DFT's relaxation (28 atoms): 11 s on 4 vCPUs (Intel Xeon).", "VASP, PBEsol relaxation (28 atoms, 12 k-points, 6 steps): 5.7 min on 32 vCPUs (AMD EPYC).", "VASP, PBEsol single point with band energies (28 atoms, 24 k-points, bands at 104 k-points): 20 min on 32 vCPUs (AMD EPYC).", "Together these used 17 vCPU-hours."]}}